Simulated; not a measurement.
{"formula": "Ce15B8N25", "space_group": "R-3c", "property": "a calculation that gave no result", "of": "relaxed structure and ground state", "method": {"name": "SCAN", "program": "VASP 6.6.1", "in_general": "The crystal is relaxed with density functional theory in VASP, a plane-wave PAW code, using SCAN, a meta-GGA functional, with spin. DFT starts from a learned potential's guess (PET-MAD or PET-OMat) where that lies near the starting structure, and from the starting structure too where the guess goes far. A few collinear magnetic orders are tried wherever a moment survives, and the relaxation keeps the starting symmetry unless such an order lowers it. All this is at 0 K, for perfectly ordered crystals, without zero-point energy, spin–orbit coupling, a Hubbard U or long-range dispersion forces. VASP gives the energies, forces and stresses, and our own optimiser moves the atoms and the cell, with the stress corrected for the finite cutoff."}, "notes": ["Its times may leave out other runs that it had begun."], "structure": {"relaxed_in": null, "starting_structure": "a measured one from the Crystallography Open Database", "before_relaxation": {"space_group": "R-3c", "cell": {"a": 14.5, "c": 21.155}, "sites": [["Ce", "18e", 0.1494, 0, 0.25], ["Ce", "36f", 0.0018, 0.2597, 0.8373], ["Ce", "36f", 0.0161, 0.158, 0.0719], ["B", "12c", 0, 0, 0.165], ["B", "36f", 0.029, 0.469, 0.626], ["N", "6b", 0, 0, 0], ["N", "36f", 0.003, 0.207, 0.957], ["N", "36f", 0.0077, 0.4833, 0.4203], ["N", "36f", 0.0147, 0.1063, 0.8333], ["N", "36f", 0.044, 0.453, 0.821]]}}, "notes_on_the_results": {"notes": ["It was stopped before it finished."]}, "run_times": {"this_calculation": ["The learned potential PET-MAD, first guess at the structure, which DFT may not use (96 atoms): 20 s on 4 vCPUs (AMD EPYC).", "VASP, SCAN single point, unfinished (96 atoms, 4 k-points, spin-polarised, light settings): 6.0 h on 16 vCPUs (Intel Xeon).", "Together these used 96 vCPU-hours."]}}